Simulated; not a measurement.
{"formula": "In5S5Br", "space_group": "Pmn2_1", "property": "dielectric response", "method": {"name": "r²SCAN perturbation theory, at 0 K", "program": "dft", "known_error": "In our tests against measurements, in r²SCAN, electronic permittivities of main-group and closed-shell compounds were typically 4% too high (65 crystals), and static ones from 20 to 40 were 16% off (20, mostly measured at room temperature)."}, "notes": ["In our tests on crystals that have gaps under 1.5 eV and no Pb or Bi, the electronic permittivity was up to 40% off.", "The indices and the reflectance, at normal incidence, hold well below the gap and above the vibrations, and the polarisability is by Clausius and Mossotti's relation. A single permittivity is a mean over directions, and the single index and the reflectance follow from the mean electronic permittivity. The principal indices are listed lowest first, and the birefringence is their spread.", "Tensors have x along a and y in the plane of a and b, and a Born tensor is that of the atom at its site's listed position, with a row for each direction of the field. An element's sites are numbered in the structure's order.", "The listed frequencies are harmonic, at Γ and transverse, with each degenerate set given once. Stability away from Γ wasn't calculated.", "The static permittivity is for a cell that keeps its shape, so it leaves out any part from a piezoelectric strain.", "The remaining notes are on the crystal's structure and ground state.", "The gap in r²SCAN is typically 20 to 30% too narrow, by our tests."], "caution": "Some of these results are doubtful; see the notes after them.", "structure": {"cell": {"a": 3.954, "b": 9.14, "c": 15.134}, "sites": [["In", "2a", 0, 0.0232, 0], ["In", "2a", 0, 0.3165, 0.0474], ["In", "2a", 0, 0.3822, 0.646], ["In", "2a", 0, 0.6324, 0.8492], ["In", "2a", 0, 0.8969, 0.271], ["S", "2a", 0, 0.0638, 0.4078], ["S", "2a", 0, 0.27, 0.807], ["S", "2a", 0, 0.4434, 0.1973], ["S", "2a", 0, 0.5267, 0.4968], ["S", "2a", 0, 0.8037, 0.1067], ["Br", "2a", 0, 0.8998, 0.7054]], "relaxed_in": "r²SCAN", "starting_structure": "a measured one from the Crystallography Open Database"}, "values": {"static_permittivity": 25.8, "electronic_permittivity": 7.42, "ionic_permittivity": 18.4, "refractive_index": 2.72, "principal_refractive_indices": [2.692, 2.694, 2.784], "birefringence": 0.093, "reflectance_below_the_gap": 0.214, "electronic_polarisability_Å3_per_formula_unit": 44.5, "static_permittivity_tensor": [[35.6, 0, 0], [0, 23.1, 0], [0, 0, 18.7]], "electronic_permittivity_tensor": [[7.25, 0, 0], [0, 7.75, 0], [0, 0, 7.26]], "born_charges_e": [{"site": "In1", "mean": 2.67, "tensor": [[2.7, 0, 0], [0, 2.42, -0.42], [0, -0.3, 2.9]]}, {"site": "In2", "mean": 2.55, "tensor": [[2.75, 0, 0], [0, 2.59, 0.45], [0, 0.39, 2.32]]}, {"site": "In3", "mean": 3.66, "tensor": [[4.13, 0, 0], [0, 3.94, -0.67], [0, -0.25, 2.91]]}, {"site": "In4", "mean": 2.47, "tensor": [[2.19, 0, 0], [0, 2.52, -0.25], [0, -0.07, 2.7]]}, {"site": "In5", "mean": 3.4, "tensor": [[3.89, 0, 0], [0, 3.01, -0.06], [0, 0.81, 3.29]]}, {"site": "S1", "mean": -2.55, "tensor": [[-2.95, 0, 0], [0, -2.17, 0.31], [0, 0.13, -2.55]]}, {"site": "S2", "mean": -2.35, "tensor": [[-2.47, 0, 0], [0, -2.37, 0.26], [0, 0.41, -2.22]]}, {"site": "S3", "mean": -2.8, "tensor": [[-3.08, 0, 0], [0, -2.31, -0.08], [0, -0.05, -3.01]]}, {"site": "S4", "mean": -2.67, "tensor": [[-3.21, 0, 0], [0, -2.59, 0.14], [0, -0.21, -2.21]]}, {"site": "S5", "mean": -2.47, "tensor": [[-2.12, 0, 0], [0, -2.93, 0.66], [0, 0.67, -2.37]]}, {"site": "Br", "mean": -1.9, "tensor": [[-1.83, 0, 0], [0, -2.11, -0.13], [0, -0.12, -1.77]]}], "infrared_active_frequencies_cm-1": [22, 32, 34, 38, 45, 48, 58, 58, 59, 64, 65, 66, 71, 74, 81, 83, 84, 89, 97, 102, 102, 125, 128, 142, 149, 165, 165, 180, 195, 198, 204, 209, 213, 219, 221, 230, 237, 244, 250, 250, 254, 255, 261, 268, 272, 274, 280, 291, 293, 297, 322, 328], "permittivity_that_each_adds": [6.33, 0.06, 0.15, 1.84, 0.29, 0.18, 0.0, 0.66, 0.39, 0.18, 0.09, 0.32, 0.2, 0.02, 0.31, 0.01, 0.53, 0.88, 0.81, 0.04, 0.07, 0.2, 0.01, 0.0, 0.02, 0.0, 0.0, 0.46, 0.1, 0.04, 1.18, 0.31, 0.02, 1.16, 0.56, 0.05, 0.0, 0.01, 0.04, 0.03, 0.34, 0.16, 0.07, 0.0, 0.04, 0.01, 0.12, 0.0, 0.0, 0.01, 0.02, 0.04], "other_optical_frequencies_cm-1": [19, 41, 52, 65, 81, 83, 183, 206, 248, 253, 261], "highest_polar_longitudinal_frequency_cm-1": 332}, "ground_state": {"method": "r²SCAN", "program": "dft", "energy_above_hull_meV_per_atom": 6, "magnetic_order": "none"}, "notes_on_the_results": {"notes": ["The least direct gap is only 1.47 eV in r²SCAN, whose gaps are usually too narrow, so the electronic permittivity and the figures that grow with it may be too large. In our tests r²SCAN's ε∞ was 7% above measurement in GaAs, but 29% in Cu₂O, whose band edge has d states.", "Of the 18.4 that the ions add to the mean permittivity, 6.33 comes from the vibration at 22 cm⁻¹ (kinetic energy 95% In) and 1.84 from that at 38 cm⁻¹ (87% In and 11% S). The polar vibrations' mean frequency, weighted by what each adds and taken over inverse squares, is 34 cm⁻¹.", "The lowest optical vibration's kinetic energy is 100% In, and the highest one's 89% S and 11% In.", "The lowest frequency is too near zero to tell whether the crystal would distort, since for such a vibration a real one under 20 cm⁻¹ can't be told from an imaginary one."]}, "run_times": {"this_property": ["r²SCAN DFPT Γ-point phonons, permittivity and Born charges with their ground state (22 atoms, 42 k-points, further k-points of its own for the field's response): 4.8 min on 16 vCPUs (Intel Xeon).", "r²SCAN DFPT Γ-point phonons with their ground state (22 atoms, 180 k-points): 9.9 min on 16 vCPUs (Intel Xeon).", "Together these used 3.9 vCPU-hours."]}}